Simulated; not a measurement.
{"formula": "Cs4Pd(PO4)2", "space_group": "P-1", "property": "effective masses", "method": {"name": "r²SCAN without spin–orbit coupling or phonons, as the bare bands' conductivity masses, averaged over each edge's carriers at 300 K", "program": "The DFT code and BoltzTraP2 26.3.1"}, "notes": ["A carrier's mass is the harmonic mean over directions.", "The distance to the next band is the least at one k-point, among the states within 0.1 eV of the edge.", "A density-of-states mass gives the effective density of states at 300 K, and can lie under the conductivity mass where a band isn't parabolic.", "Values are capped at 50 mₑ. A heavier mass is only rough, and the interpolation's noise can make it far too light.", "Coordinates of k are in the reciprocal axes of the conventional cell.", "The remaining notes are on the crystal's structure and ground state.", "In our tests on compounds of Rh, Ir, Pd, Pt or Au with oxygen or a halogen, the gap in r²SCAN was typically 30 to 50% narrower than HSE06's, which may itself be too wide."], "caution": "Some of these results are doubtful; see the notes after them.", "values": {"electron_mass_mₑ": 33, "electron_masses_by_direction_mₑ": {"at 12° from [10−1]": 16, "at 19° from [1−10]": "over 50", "at 9° from [111]": "over 50"}, "electron_density_of_states_mass_mₑ": 14, "effective_density_of_conduction_states_at_300_K_per_cm3": 1.3e+21, "conduction_bottom_at": "zone-boundary point k = (0, 0.5, 0.5)", "distance_to_the_next_conduction_band_eV": 1.72, "hole_mass_mₑ": "over 50", "hole_masses_by_direction_mₑ": {"at 3° from b": 22, "at 6° from c": "over 50", "at 2° from the normal to the bc plane": "over 50"}, "hole_density_of_states_mass_mₑ": 20, "effective_density_of_valence_states_at_300_K_per_cm3": 2.2e+21, "valence_top_at": "zone-boundary point k = (0.5, 0.5, 0.5)", "distance_to_the_next_valence_band_eV": 0.14}, "structure": {"cell": {"a": 6.305, "b": 7.205, "c": 7.717, "alpha": 81.78, "beta": 71.82, "gamma": 72.71}, "sites": [["Cs", "2i", 0.2912, 0.7745, 0.5095], ["Cs", "2i", 0.3266, 0.3004, 0.1111], ["Pd", "1a", 0, 0, 0], ["P", "2i", 0.1367, 0.2467, 0.722], ["O", "2i", 0.1172, 0.7636, 0.161], ["O", "2i", 0.1791, 0.2173, 0.5223], ["O", "2i", 0.1897, 0.4284, 0.7545], ["O", "2i", 0.2832, 0.0602, 0.813]], "relaxed_in": "r²SCAN", "starting_structure": "a calculated one from the Open Quantum Materials Database"}, "ground_state": {"method": "r²SCAN", "program": "dft", "energy_above_hull_meV_per_atom": 0, "magnetic_order": "none"}, "notes_on_the_results": {"notes": ["Electrons, whose edge lies at the zone-boundary point k = (0, 0.5, 0.5): 16.0 mₑ at 12° from [10−1], 57 at 19° from [1−10] and 98 at 9° from [111], with a harmonic mean of 33.2. Their density-of-states mass, with all bands and valleys, is 14.0 mₑ. At the edge's own wavevector, the next band lies 2.36 eV higher. Among the states within 0.1 eV of the edge, that vertical distance falls to about 1.72 eV.", "The valence band comes within 0.02 eV of its top at the zone-boundary point k = (0, 0.5, 0.5) too.", "Holes, whose edge lies at the zone-boundary point k = (0.5, 0.5, 0.5): 21.7 mₑ at 3° from b, 98 at 6° from c and 400 at 2° from the normal to the bc plane, with a harmonic mean of 51. Their band comes within 0.02 eV of that edge at the zone-boundary point k = (0, 0.5, 0.5), where the gap counts as direct. Their density-of-states mass, with all bands and valleys, is 19.5 mₑ. At the edge's own wavevector, the next band lies 0.19 eV lower. Among the states within 0.1 eV of the edge, that vertical distance falls to about 0.14 eV.", "The remaining notes are on the crystal's structure and ground state.", "The crystal's relaxation moved far from the starting structure."], "on_the_method": {"known_error": "We have no test on bands as narrow as its electrons' and holes', whose masses depend strongly on the functional, and whose real carriers often hop as small polarons."}}, "run_times": {"this_property": ["r²SCAN single point with band energies, 4 runs (15 atoms, 36 k-points): from 9 s (bands at 65 k-points) to 17 s (bands at 320 k-points) on 16 vCPUs, summing to 50 s.", "BoltzTraP2, band interpolation and Boltzmann transport (15 atoms, 3 bands, 117 irreducible k-points): 2 s on 4 vCPUs (AMD EPYC).", "Together these used 13 vCPU-minutes."]}}